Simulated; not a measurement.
{"fragment": "N", "formula": "N", "covered_by": "Si*, 21 in the cell, or 16.9 a nm²", "face": "tetragonal MoSi₂(112)", "about": "Part of a network of reactions for the thermal atomic layer deposition of MoSi2 on itself. The slab was cut from the crystal at rev-vdW-DF2's lattice (a = 3.215, c = 7.867 Å), and is 8.3 Å thick, with its lowest 57% of atoms held and Si outermost. In rev-vdW-DF2 it had the lowest surface energy of 19 endings of 9 low-index faces that aren't polar, each in its smallest cell, at chemical potentials midway between those of the film's equilibria with its two neighbouring solids. In rev-vdW-DF2's tests of this slab with Cl, CO and an adatom, a finer k-mesh than the energies' moved an energy of adsorption by up to 0.02 eV (1.8%), a wider cell (where the site was the same) by 0.03 eV (2.3%), and more held layers by 0.09 eV (7.4%), where the percentages are of those energies' mean size. Its outer atoms shift off their symmetric places, in patterns that lie within 0.02 eV a cell of one another. The film is taken to be this form of the crystal, though it may grow in another, or be amorphous.", "method": "Plane-wave PAW DFT in our DFT code. rev-vdW-DF2 made the structures and vibrations, from starts that learned potentials proposed, and r²SCAN+rVV10, optB88-vdW and RPBE are single points on those structures. optB88-vdW is close kin to rev-vdW-DF2, so their agreement shows little. RPBE has no dispersion, so it binds large fragments too weakly, to the slab and to each other. A star marks what is adsorbed. Energies are electronic, with no zero-point energy unless they say so. PET-MAD ran with D3 dispersion. The slab is Mo24Si60, with its lowest 48 atoms held, in a cell of 1.24 nm² by 25 Å, with a dipole correction. Its k-mesh is 2×2 shifted for structures and 3×3 for energies, which are extrapolated from a Gaussian smearing of 0.2 eV. Each energy had a search for lower electronic states. rev-vdW-DF2's also tested for a magnet, and the other methods have spin only where it found one. In a bond or a structure the slab's atoms are marked (s) and the layer's (l), and z is from the slab's highest atom under the layer alone. Atoms count as bonded within 1.22 times the sum of their covalent radii plus 0.1 Å, and hollows of different stacking aren't told apart. Wavenumbers are with the slab held still, so by the reduced mass the stretch of a bond to one of its atoms is too low, by up to about half where that atom is much the lighter. The layer is held still too, so the stretch of a heavy atom's bond to one of its light atoms can be several times too low. The layer serves as the surface. Its atoms stay near their places in the lowest arrangement found in which all touch the slab, and none of the slab's moves by over about 1.8 Å. Each energy is taken against that layer alone. Whatever the equation names is added to the whole layer. Whether such a layer would form, or last at a process's temperature, isn't tested here.", "the_layer_alone_in_rev-vdW-DF2": {"copies_by_their_bonds": {"Si to 1 Si": 10, "Si to 1 Mo and 2 Si": 5, "Si to 1 Mo and 3 Si": 2, "no bond to the slab": 2, "Si to 1 Mo and 1 Si": 1, "Si to 1 Mo and 4 Si": 1}, "contacts_of_bonding_length_between_copies": {"Si–Si": 33}, "it_rebuilds_the_face": "It moves atoms of the slab by up to about 1.6 Å."}, "known_errors": ["Against 9 binding energies of H, O and small molecules on Ru, Rh and Ir, derived from measurements, the mean absolute error was 0.33 eV (29% of the mean size) in rev-vdW-DF2, 0.49 (43%) in r²SCAN+rVV10, 0.33 (29%) in optB88-vdW and 0.29 (25%) in RPBE. In rev-vdW-DF2, all of them were too strong. RPBE's error is mostly that of NH₃ and two alkanes, which it binds too weakly or not at all. In rev-vdW-DF2, 7 differences between them of over 0.2 eV (0.61 on average) were 25% off, and 100% had the right sign. So rev-vdW-DF2 missed our pass mark (0.2 eV and 25%, with differences under 50% off and 85% right in sign). Trends between faces are barely tested. No measured case had a halogen, a precursor or a large ligand, or was on Mo or a compound.", "That check is of clean faces. Among spectators only two values were checked, water's binding among O on Ru and CO's barrier to burning among O on Rh (with 0.44 of a layer, against the measured 0.5), and the mean absolute error was 0.18 eV (20% of the mean size) in rev-vdW-DF2, 0.33 (37%) in r²SCAN+rVV10, 0.18 (21%) in optB88-vdW and 0.27 (30%) in RPBE. These are too few for a pass.", "A lower arrangement may exist. A fragment that is no step's reactant has seldom had such a start.", "Of 161 random states and tops on covered faces, a search twice as long from another seed found one lower by over 0.1 eV for 29 (18%), by 1.12 eV at most, and only a higher one for 25. It found one for 1 of the 2 that had none.", "In 14 random cases with no spin in the narrower cells, VASP's r²SCAN+rVV10 gave the saddles' heights over their two ends within 0.008 eV of this program's on average (1.0% of their mean size), and 0.04 eV at worst."], "search": "The learned potential PET-MAD relaxed 32 starts. Another learned potential relaxed the lowest again, with more starts. DFT relaxed 5 of the proposed structures.", "reaction": "NH3(g) → N* + 1.5 H2(g)", "its_energy_eV": {"covered": {"rev-vdW-DF2": 0.09, "r²SCAN+rVV10": 0.14, "optB88-vdW": -0.05, "RPBE": 0.48, "range": "0.53 eV, 279% of their mean size (0.19 eV without RPBE)", "signs": "differ"}, "clean": {"rev-vdW-DF2": -0.11, "r²SCAN+rVV10": -0.03, "optB88-vdW": -0.22, "RPBE": 0.29}}, "rise_from_the_clean_face_eV": {"rev-vdW-DF2": 0.2, "r²SCAN+rVV10": 0.17, "optB88-vdW": 0.17, "RPBE": 0.19, "range": "0.03 eV, 16% of their mean size (0.03 eV without RPBE)", "signs": "agree"}, "in_rev-vdW-DF2": {"bonded": "N to 3 Si", "bonded_on_the_clean_face": "N to 1 Mo and 2 Si", "bonds_to_the_slab_Å": {"N1–Si(l)": [1.81, 1.82, 1.84]}, "bader_charge_e": -2.18, "work_function_eV": {"the_layer_alone": 4.59, "with_it": 4.64}, "wavenumbers_cm-1": "478 491 557", "structure_Å": "N1 0.00 0.00 1.84; Si(l) 0.68 -0.91 0.39; Si(l) -0.22 1.61 1.01; Si(l) -1.64 -0.76 1.85"}, "doubts": ["Some of these results are doubtful; see the notes after them."], "notes_on_the_results": {"doubts": ["N* moves distant atoms of the slab or the layer by up to 0.55 Å, so its energy may include a change of the face itself.", "N* on the clean face moves distant atoms of the slab by up to 0.46 Å, so its energy may include a change of the face itself."]}, "run_times": ["a search for a fragment's layers with the learned potential PET-MAD (113 atoms): 2,237 s on 16 vCPUs (AMD EPYC).", "anneals by molecular dynamics, and relaxations with a learned potential, and not DFT (105 atoms): 147 s on one shared H100.", "relaxations with a learned potential, and not DFT, 2 runs (105 to 106 atoms): 1 to 6 s each on one shared H100.", "rev-vdW-DF2 relaxation of a slab in our DFT code, 10 runs (105 to 106 atoms): 81 to 257 s each on 16 vCPUs (AMD EPYC, Intel Xeon).", "rev-vdW-DF2 single point on a slab in our DFT code, with a search for lower electronic states, 6 runs (105 to 106 atoms): 17 to 760 s each on 16 vCPUs (AMD EPYC, Intel Xeon).", "a search for a fragment's poses with the learned potential PET-MAD (106 atoms): 233 s on 16 vCPUs (Intel Xeon).", "r²SCAN+rVV10 single point on a slab in our DFT code, with a search for lower electronic states, 3 runs (105 to 106 atoms): 116 to 358 s each on 16 vCPUs (AMD EPYC, Intel Xeon).", "optB88-vdW single point on a slab in our DFT code, with a search for lower electronic states, 3 runs (105 to 106 atoms): 30 to 55 s each on 16 vCPUs (AMD EPYC, Intel Xeon).", "RPBE single point on a slab in our DFT code, with a search for lower electronic states, 3 runs (105 to 106 atoms): 24 to 116 s each on 16 vCPUs (AMD EPYC, Intel Xeon).", "rev-vdW-DF2 force constants of an adsorbate by finite differences in our DFT code (106 atoms): 188 s on 16 vCPUs (Intel Xeon)."]}